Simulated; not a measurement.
{"formula": "Tl3I2Br", "space_group": "Immm", "property": "electric field gradients and quadrupole couplings", "method": {"name": "r²SCAN+rVV10", "program": "dft", "known_error": "In our tests on 74 crystals, 83 quadrupole couplings of various elements lay typically 10% from the measured ones, and within 25% four times in five, though small ones can be far off."}, "notes": ["The gradients are for atoms at rest. Vzz is the tensor's principal value of largest size. A coupling is the size of eQVzz/h, for the isotope's tabulated quadrupole moment Q (Stone, IAEA, INDC(NDS)-0833, 2021). A site's number counts its element's sites in the structure's order.", "Spin–orbit coupling is left out, which can move the gradients at and beside Tl and I. In our tests it moved some heavy elements' by next to nothing, and Bi's in Bi₂Se₃ by over half.", "We haven't compared a gradient at Tl1 and Tl2 with measurement, so the known error doesn't cover it.", "The remaining notes are on the crystal's structure and ground state.", "Without spin–orbit coupling, the gap in r²SCAN+rVV10 of a halide of Tl or Pb is typically about 10% too narrow.", "With spin–orbit coupling a gap in r²SCAN+rVV10 is usually too narrow, so it needn't be nearer the real one than the gap without."], "caution": "Some of these results are doubtful; see the notes after them.", "structure": {"cell": {"a": 4.849, "b": 6.85, "c": 14.432}, "sites": [["Tl", "2a", 0, 0, 0], ["Tl", "4i", 0, 0, 0.3456], ["I", "4j", 0.5, 0, 0.172], ["Br", "2d", 0.5, 0, 0.5]], "relaxed_in": "r²SCAN+rVV10", "starting_structure": "a calculated one from the Alexandria database"}, "values": {"sites": {"Tl1": {"Vzz_1e21_V_per_m2": 7.41, "asymmetry": 0.11}, "Tl2": {"Vzz_1e21_V_per_m2": -3.02, "asymmetry": 0.33}, "I": {"Vzz_1e21_V_per_m2": 1.09, "asymmetry": 0.46, "isotope": "127I", "quadrupole_coupling_size_MHz": 18.2, "highest_NQR_line_MHz": 5.26}, "Br": {"Vzz_1e21_V_per_m2": -1.44, "asymmetry": 0.91, "Vzz_axis": "along c", "isotope": "79Br", "quadrupole_coupling_size_MHz": 10.8, "highest_NQR_line_MHz": 6.09}}}, "ground_state": {"method": "r²SCAN+rVV10", "program": "dft", "energy_above_hull_meV_per_atom": 30, "magnetic_order": "none"}, "notes_on_the_results": {"notes": ["By Löwdin's projections, Br's p orbital along the axis of Vzz holds 1.79 electrons, and the two across it 1.79 each on average. These counts move charge from anions to cations, so they compare only between sites with like neighbours, and to about 0.03 electron. In our tests an imbalance of under 0.2 electron followed the gradient poorly.", "Where the asymmetry is near 1, Vzz's sign and axis say little."]}, "run_times": {"this_property": ["r²SCAN+rVV10 single point with electric field gradients (6 atoms, 160 k-points): 29 s on 4 vCPUs (Intel Xeon).", "r²SCAN+rVV10 single point (6 atoms, 160 k-points): 37 s on 4 vCPUs (Intel Xeon).", "Together these used 4.4 vCPU-minutes."]}}